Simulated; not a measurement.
{"formula": "Rb2KBP2", "space_group": "C2/c", "property": "band gap", "method": {"name": "HSE06, without phonons or spin–orbit coupling, but for the values that name the coupling", "program": "dft", "known_error": "In our tests on 150 semiconductors to which it gave 1 to 4 eV, HSE06 missed the measured gap by 0.3 eV on average, and was up to about 1 eV too narrow in ionic ones."}, "notes": ["HSE06's band edges were sought on its k-mesh, at points where the ground state's bands lie at or near their edges, and where its own levels pointed to a narrower gap. So a place that symmetry doesn't fix is usually taken from those bands, and is only rough.", "Coordinates of k are in the reciprocal axes of the conventional cell."], "structure": {"cell": {"a": 9.28, "b": 9.192, "c": 9.252, "beta": 111.08}, "sites": [["Rb", "8f", 0.2036, 0.0507, 0.4836], ["K", "4e", 0, 0.6512, 0.25], ["B", "4e", 0, 0.2875, 0.25], ["P", "8f", 0.1241, 0.2835, 0.1426]], "relaxed_in": "r²SCAN+rVV10", "starting_structure": "a calculated one, made by putting other elements into a structure from the Materials Project or the Crystallography Open Database and relaxing it with the learned potential PET-OMat"}, "values": {"band_gap_eV": 2.36, "gap_type": "indirect", "valence_top_at": "zone-boundary point k = (0, 1, 0)", "conduction_bottom_at": "near k = (0.62, 0, −0.4)", "least_direct_gap_eV": 2.49, "least_direct_gap_at": "near k = (0.6, 0, −0.44)", "band_gap_with_spin_orbit_eV": 2.36}, "ground_state": {"method": "r²SCAN+rVV10", "program": "dft", "energy_above_hull_meV_per_atom": 9, "band_gap_eV": 1.92, "magnetic_order": "none"}, "notes_on_the_results": {"notes": ["Spin–orbit coupling doesn't change the gap in r²SCAN on this structure, and so is taken not to change HSE06's."]}, "run_times": {"this_property": ["HSE06 single point with band energies (12 atoms, 30 k-points, bands at 6 k-points): 26 s on 16 vCPUs (Intel Xeon).", "r²SCAN single point, 2 runs (12 atoms): 10 s (30 k-points) and 18 s (96 k-points) on 4 vCPUs (Intel Xeon).", "r²SCAN single point with band energies (12 atoms, 30 k-points, bands at 73 k-points): 10 s on 16 vCPUs (Intel Xeon).", "r²SCAN single point with band energies, 2 runs (12 atoms, 30 k-points): 12 s (bands at 16 k-points) and 13 s (bands at 15 k-points) on 4 vCPUs (Intel Xeon).", "r²SCAN+SOC single point with band energies (12 atoms, 30 k-points, with a search for the band edges over many further k-points): 16 s on 16 vCPUs (Intel Xeon).", "Together these used 17 vCPU-minutes.", "Of these, the runs added for a study of the band edges with spin–orbit coupling (methods run: r²SCAN, r²SCAN+SOC) used 10 vCPU-minutes.", "A calculation may also rest on runs that weren't added for it."]}}